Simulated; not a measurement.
{"formula": "CuNb2O6", "space_group": "Pbcn", "property": "dielectric response", "method": {"name": "PBEsol+U (U = 7 eV on Cu) perturbation theory, at 0 K, in its magnetic order", "program": "dft", "known_error": "In our tests of PBEsol on magnetic insulators, nearly all with a U, the electronic permittivity was typically 17% above the measured one (17 crystals, whose mean errors ran from 5 to 40%), and the static one typically 15% off, mostly too high, and at worst by about 43% (19, many measured at room temperature)."}, "notes": ["The indices and the reflectance, at normal incidence, hold well below the gap and above the vibrations, and the polarisability is by Clausius and Mossotti's relation. A single permittivity is a mean over directions, and the single index and the reflectance follow from the mean electronic permittivity. The principal indices are listed lowest first, and the birefringence is their spread.", "Tensors have x along a and y in the plane of a and b, and a Born tensor is that of the atom at its site's listed position, with a row for each direction of the field. An element's sites are numbered in the structure's order.", "The listed frequencies are harmonic, at Γ and transverse, with each degenerate set given once. Stability away from Γ wasn't calculated.", "The remaining notes are on the crystal's structure and ground state.", "r²SCAN can choose the wrong magnetic order, or give one to a crystal that really has none."], "caution": "The crystal's structure or ground state is in some doubt; see the notes after the results.", "structure": {"cell": {"a": 14.133, "b": 5.605, "c": 5.138}, "sites": [["Cu", "4c", 0, 0.1694, 0.25], ["Nb", "8d", 0.1594, 0.3151, 0.7106], ["O", "8d", 0.0843, 0.09, 0.8449], ["O", "8d", 0.0919, 0.399, 0.3918], ["O", "8d", 0.2408, 0.3687, 0.0366]], "relaxed_in": "r²SCAN", "starting_structure": "a measured one from the Crystallography Open Database"}, "values": {"static_permittivity": 24.9, "electronic_permittivity": 6.06, "ionic_permittivity": 18.8, "refractive_index": 2.46, "principal_refractive_indices": [2.446, 2.463, 2.477], "birefringence": 0.031, "reflectance_below_the_gap": 0.178, "electronic_polarisability_Å3_per_formula_unit": 15.2, "static_permittivity_tensor": [[18.7, 0, 0], [0, 22.4, 0], [0, 0, 33.5]], "electronic_permittivity_tensor": [[6.13, 0, 0], [0, 6.07, 0], [0, 0, 5.98]], "born_charges_e": [{"site": "Cu", "mean": 2.67, "tensor": [[3.42, 0, 0.29], [0, 2.66, 0], [-0.01, 0, 1.94]]}, {"site": "Nb", "mean": 6.32, "tensor": [[5.74, -0.02, -0.24], [-0.59, 6.18, -0.28], [-0.18, 0.66, 7.04]]}, {"site": "O1", "mean": -2.23, "tensor": [[-2.48, -1.59, 0.71], [-1.38, -2.63, 0.62], [0.77, 0.54, -1.59]]}, {"site": "O2", "mean": -2.59, "tensor": [[-2.02, -0.5, -0.68], [-0.59, -2.52, 0.91], [-0.74, 0.98, -3.23]]}, {"site": "O3", "mean": -2.83, "tensor": [[-2.95, 1.21, -1.44], [1.33, -2.36, 0.17], [-1.5, 0.13, -3.18]]}], "infrared_active_frequencies_cm-1": [90, 119, 129, 139, 147, 170, 180, 185, 195, 209, 219, 230, 238, 252, 255, 268, 279, 291, 306, 322, 333, 361, 393, 410, 424, 447, 456, 477, 489, 500, 517, 587, 617, 679, 701, 835, 842, 873], "permittivity_that_each_adds": [0.31, 0.04, 0.82, 0.73, 2.56, 0.3, 0.0, 0.5, 0.11, 0.01, 0.43, 0.7, 1.37, 2.21, 0.82, 1.37, 1.2, 0.22, 0.01, 0.09, 0.13, 0.1, 0.04, 0.56, 0.16, 0.68, 0.14, 0.34, 0.72, 0.56, 0.54, 0.06, 0.0, 0.64, 0.1, 0.19, 0.03, 0.03], "other_optical_frequencies_cm-1": [64, 72, 89, 117, 122, 123, 125, 129, 140, 146, 163, 163, 167, 172, 184, 196, 199, 214, 221, 223, 227, 242, 245, 249, 254, 264, 273, 276, 281, 288, 292, 299, 300, 319, 325, 330, 337, 352, 379, 385, 389, 397, 399, 414, 431, 439, 443, 460, 490, 495, 497, 508, 525, 556, 564, 578, 604, 619, 641, 670, 682, 805, 815, 826, 827, 895, 896], "highest_polar_longitudinal_frequency_cm-1": 901}, "measured": ["Measured on CuNb2O6 (phase not stated): static permittivity 17.1 (ceramic, at microwave frequencies).", "Measured on CuNb2O6 (phase not stated): static permittivity 17.1 (ceramic, microwave frequency)."], "ground_state": {"method": "r²SCAN", "program": "dft", "energy_above_hull_meV_per_atom": 6, "magnetic_order": "antiferromagnetic"}, "notes_on_the_results": {"notes": ["Perturbation theory here doesn't take r²SCAN with spin, so the crystal was relaxed again in PBEsol+U, with a U of 7 eV on Cu. These results are for that crystal, and the structure that is given is the one from which it began. The new cell is 0.6% smaller, and its gap on the k-mesh is 2.01 eV.", "Of the 18.8 that the ions add to the mean permittivity, 2.56 comes from the vibration at 147 cm⁻¹ (kinetic energy 44% O, 41% Nb and 15% Cu) and 2.21 from that at 252 cm⁻¹ (68% O and 31% Nb). The lowest vibration that adds 0.1 or more is at 90 cm⁻¹ (73% Cu, 14% Nb and 13% O), and adds 0.31. The polar vibrations' mean frequency, weighted by what each adds and taken over inverse squares, is 210 cm⁻¹.", "The lowest optical vibration's kinetic energy is 73% Nb and 27% O, and the highest one's 88% O and 12% Nb.", "The structure's symmetry forbids piezoelectricity.", "The remaining notes are on the crystal's structure and ground state.", "Without a U, the gap in r²SCAN of a compound with moments on an open d shell can be several times too narrow."]}, "run_times": {"this_property": ["PBEsol+U single point, 2 runs (36 atoms, 24 k-points, spin-polarised): 48 s to 2.5 min each on 4 vCPUs (AMD EPYC).", "PBEsol+U single point (36 atoms, 100 k-points, spin-polarised): 54 s on 16 vCPUs (AMD EPYC).", "PBEsol+U search for the lowest filling of the orbitals (36 atoms, 9 k-points, spin-polarised, light settings): 35 s on 4 vCPUs (AMD EPYC).", "PBEsol+U relaxation (36 atoms, 24 k-points, spin-polarised, 6 steps): 93 s on 16 vCPUs (AMD EPYC).", "PBEsol+U single point with band energies, 2 runs (36 atoms, 100 k-points, spin-polarised): 64 s (bands at 40 k-points) and 69 s (bands at 12 k-points) on 16 vCPUs (AMD EPYC).", "PBEsol+U DFPT Γ-point phonons, permittivity and Born charges with their ground state (36 atoms, 40 k-points, 160-point k-mesh for the field's response in a reduced basis, spin-polarised): 2.1 h on 16 vCPUs (Intel Xeon).", "Together these used 35 vCPU-hours."]}}